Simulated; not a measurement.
{"formula": "La3Cu2In4", "space_group": "C2/m", "property": "magnetic ground state among collinear orders", "method": {"name": "r²SCAN", "program": "dft", "known_error": "On metals with no moment on V to Ni or in an f shell in our tests, it told rightly whether a magnet has a net moment or is an antiferromagnet in 4 of 7, gave moments to 7 of 18 that have no magnetic order, and made weak magnets' moments several times too large. Its competing phases and elements may have used any of our builds. Put on one zero, their energies agreed within 0.13 meV per atom in nine of ten, but about one magnetic run in fifty ended in another state."}, "notes": ["The moments are spins alone, and a site's is that within a sphere whose radius is about 0.4 of its atom's shortest bond.", "A label such as La1 counts that element's sites, in the structure's order.", "The polarisation is averaged over about 0.1 eV."], "caution": "Some of these results are doubtful; see the notes after them.", "values": {"magnetic_order": "ferromagnetic", "kind_of_order_is_decided_in_this_method": false, "net_moment_μB_per_formula_unit": 0.63, "magnetisation_T": 0.032, "site_moments_μB": {"La1": 0.06, "La2": 0.08}, "spin_polarisation_at_fermi_level_percent": 37}, "structure": {"cell": {"a": 11.481, "b": 4.764, "c": 9.205, "beta": 111.94}, "sites": [["La", "2a", 0, 0, 0], ["La", "4i", 0.3253, 0, 0.3551], ["Cu", "4i", 0.4023, 0, 0.7301], ["In", "4i", 0.03, 0, 0.3581], ["In", "4i", 0.2648, 0, 0.9147]], "relaxed_in": "r²SCAN", "starting_structure": "a calculated one from the Alexandria database"}, "ground_state": {"method": "r²SCAN", "program": "dft", "energy_above_hull_meV_per_atom": 17}, "notes_on_the_results": {"notes": ["The magnetic order is undecided, since the lowest states are too close to rank with confidence. One of them has no moments, and the values are for another. DFT often gives a metal weak moments that the real one lacks, so this one's may not be real.", "This is the lowest state found from eight collinear starts. With the full k-points, and relaxed only where that promised a gain, the best other state, which has no moments, lies 0.3 meV per La higher."]}}